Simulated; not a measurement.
{"formula": "MgCd", "space_group": "Pmma", "property": "relaxed structure and formation energy", "method": {"name": "r²SCAN", "program": "dft", "known_error": "On alloys and other crystals with few anions or none in our tests, it missed measured formation enthalpies by 0.05 eV per atom and volumes by 1.5% on average. Its competing phases and elements may have used one too. Put on one zero, their energies agreed within 0.13 meV per atom in nine of ten, but about one magnetic run in fifty ended in another state."}, "notes": ["A learned potential took the relaxation's first steps, and DFT finished it. No distortion of lower symmetry was looked for, except any that an order of spins or orbitals brings, so the crystal may be unstable against one.", "The hull is built from a list of measured and predicted phases of these elements, in the same method. Most of those were relaxed by a learned potential and then loosely by DFT, which in a few left the potential's cell as it was.", "The states at the Fermi level are averaged over about 0.1 eV.", "The formation energy is relative to hcp Mg and hcp Cd."], "structure": {"cell": {"a": 4.953, "b": 3.213, "c": 5.248}, "sites": [["Mg", "2e", 0.25, 0, 0.1828], ["Cd", "2f", 0.25, 0.5, 0.6796]], "relaxed_in": "r²SCAN", "before_relaxation": {"source": "a measured one from the Crystallography Open Database", "space_group": "Pmma", "cell": {"a": 5.005, "b": 3.227, "c": 5.277}, "sites": [["Mg", "2e", 0.25, 0, 0.182], ["Cd", "2f", 0.25, 0.5, 0.677]]}}, "values": {"formation_energy_eV_per_atom": -0.105, "energy_above_hull_meV_per_atom": 0, "cohesive_energy_eV_per_atom": 1.5, "band_gap_eV": 0.0, "states_at_fermi_level_per_eV_per_atom": 0.27, "unenhanced_sommerfeld_coefficient_mJ_per_K2_per_mol_of_atoms": 0.63, "density_g_per_cm3": 5.44, "volume_Å3_per_atom": 20.88, "magnetic_order": "none", "dimensions_of_bonding": 3, "is_polar": false, "nearest_neighbours_Å": {"Mg–Cd": 3.04}, "neighbours": {"Mg": "8 Cd (4 at 3.04, 2 at 3.06 and 2 at 3.09 Å) and 4 Mg (2 at 3.13 and 2 at 3.21 Å) [anticuboctahedron]", "Cd": "8 Mg (4 at 3.04, 2 at 3.06 and 2 at 3.09 Å) and 4 Cd (2 at 3.11 and 2 at 3.21 Å) [anticuboctahedron]"}, "lowest_mixture_of_other_formulas": [{"formula": "Mg2Cd3", "space_group": "P2_1/m", "share_of_atoms": 0.625, "formation_energy_eV_per_atom": -0.083, "structure_is_by_analogy": true}, {"formula": "Mg2Cd", "space_group": "P-62m", "share_of_atoms": 0.375, "formation_energy_eV_per_atom": -0.092, "structure_is_from": "Alexandria"}], "energy_above_that_mixture_meV_per_atom": -19}, "measured": ["Measured at an unlisted temperature: a = 5.005 Å, b = 3.227 Å and c = 5.277 Å (Steeple, Acta Crystallographica 5, 247, 1952; COD 2310317). The relaxed volume is 2.0% smaller. In the measured cell, the relaxed fractional coordinates put every atom within 0.02 Å of its measured place.", "Measured: formation enthalpy -16 kJ/mol for MgCd (B19).", "Measured: formation enthalpy -16.3 kJ/mol for MgCd (B19).", "Measured: formation enthalpy -16.7 kJ/mol for CdMg (298 K).", "Measured: volume 21.31 Å³/atom (diffraction)."], "notes_on_the_results": {"notes": ["Only estimates put some other structures of this formula higher, so one may still be lower. They rest on stored DFT results in the DFT code's r²SCAN. The nearest are in space groups P4/mmm and Pm-3m, and are estimated to lie about 15 and 20 meV per atom higher.", "The relaxed crystal is itself among the listed phases, one from the Materials Project, and the Materials Project or the COD lists a sample in its space group.", "No lower state came from starting with parallel spins."]}, "run_times": {"relaxation_and_ground_state": ["r²SCAN single point, 4 runs (4 atoms): from 4 s (120 k-points, spin-polarised) to 7 s (400 k-points, spin-polarised, light settings) on 4 vCPUs (AMD EPYC), summing to 21 s.", "r²SCAN relaxation (4 atoms, 480 k-points, 5 steps): 7 s on 4 vCPUs (AMD EPYC).", "r²SCAN relaxation (4 atoms, 2,520 k-points, 8 steps): 15 s on 16 vCPUs (AMD EPYC).", "r²SCAN single point with band energies (4 atoms, 480 k-points, bands at 430 k-points): 7 s on 4 vCPUs (AMD EPYC).", "Together these used 6.3 vCPU-minutes."]}}